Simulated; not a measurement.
{"formula": "KRhH2Cl8", "space_group": "P-1", "property": "magnetic ground state among collinear orders", "method": {"name": "r²SCAN+rVV10", "program": "dft", "known_error": "On insulators without a U in our tests, it told rightly whether a magnet has a net moment or is an antiferromagnet in 124 of 135, missed measured ordered moments by 0.4 μB on average, and gave an order to 9 of 22 that really have none. Its competing phases and elements may have used any of our builds. Put on one zero, their energies agreed within 0.13 meV per atom in nine of ten, but about one magnetic run in fifty ended in another state."}, "notes": ["The moments are spins alone, and a site's is that within a sphere whose radius is about 0.4 of its atom's shortest bond. That holds only a third to three quarters of a 4d or 5d ion's spin.", "A label such as Cl1 counts that element's sites, in the structure's order.", "Without a U, the gap in r²SCAN+rVV10 of a compound with moments on an open d shell can be several times too narrow."], "caution": "Some of these results are doubtful; see the notes after them.", "structure": {"cell": {"a": 5.84, "b": 7.756, "c": 6.092, "alpha": 73.61, "beta": 81.93, "gamma": 80.58}, "sites": [["K", "1a", 0, 0, 0], ["Rh", "1g", 0, 0.5, 0.5], ["H", "2i", 0.3791, 0.2841, 0.1709], ["Cl", "2i", -0.1012, 0.2319, 0.472], ["Cl", "2i", 0.2011, 0.551, 0.1346], ["Cl", "2i", 0.3292, 0.3462, 0.6596], ["Cl", "2i", 0.4495, 0.1095, 0.2135]], "relaxed_in": "r²SCAN+rVV10", "starting_structure": "a calculated one from the Alexandria database"}, "values": {"magnetic_order": "antiferromagnetic", "kind_of_order_is_decided_in_this_method": true, "net_moment_μB_per_formula_unit": 0.0, "site_moments_μB": {"Rh": [0.79, -0.79], "Cl1": [0.08, -0.08], "Cl2": [0.06, -0.06], "Cl3": [0.12, -0.12]}, "list_of_orders": [{"order": "the ground state's order (spins opposed in all of the Rh–Rh pairs at 5.84 Å, none at 6.11 Å and all at 7.76 Å)", "energy_meV_per_magnetic_atom": -3.6}, {"order": "spins opposed in all of the Rh–Rh pairs at 5.84 Å, none at 6.11 Å and none at 7.76 Å", "energy_meV_per_magnetic_atom": -3.2}, {"order": "parallel spins", "energy_meV_per_magnetic_atom": 0}, {"order": "spins opposed in none of the Rh–Rh pairs at 5.84 Å, none at 6.11 Å and all at 7.76 Å", "energy_meV_per_magnetic_atom": 0.3}]}, "ground_state": {"method": "r²SCAN+rVV10", "program": "dft", "energy_above_hull_meV_per_atom": 75}, "notes_on_the_results": {"notes": ["By their coarse meshes of k-points, the list's energies can be several meV off.", "The crystal's relaxation moved far from the starting structure.", "The crystal's strongest bonds, judged by their lengths, formed layers before its relaxation, and now form a three-dimensional network.", "Spins are opposed in all of the Rh–Rh pairs at 5.84 Å and in none at 6.09 Å. The spins form alternating (110) layers, 4.8 Å apart.", "This is the lowest state found from 14 collinear starts. The list's distances and energies, per Rh, are from rougher runs with fewer k-points, on the structure relaxed from parallel spins. With the two compared states relaxed and with the full k-points, this state lies 4.9 meV per Rh below parallel spins. The list leaves out further states, from +7.9 up.", "The ground state leaves out spin–orbit coupling, which is strong on Rh, and can change or remove the moments, and with them the order and any gap."]}}